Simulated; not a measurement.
{"formula": "Ti2GeSi", "space_group": "Amm2", "property": "vacancy", "of": {"defect": "Si vacancy", "charge": 0}, "method": {"name": "r²SCAN supercell, relaxed in a fixed cell", "program": "dft", "known_error": "In 25 pure metals the vacancy's energy was 0.3 eV from the measured one on average and up to 1.1 eV off; no alloy or metallic compound was checked, and of magnetic compounds only two oxides, whose O vacancies were 0.3 and 0.9 eV too high."}, "notes": ["It is in a supercell of 48 atoms that repeats every 9.5 Å.", "In the compound the chemical potential of Si is at most its element's, and wherever it is lower, the vacancy costs less by as much."], "caution": "Some of these results are doubtful; see the notes after them.", "values": {"formation_energy_with_its_atom_put_in_its_element_eV": 2.2, "the_same_with_no_atom_moved_eV": 2.46, "element_as": "Si (space group Fd-3m)", "change_of_net_moment_muB": null}, "structure": {"cell": {"a": 3.633, "b": 3.563, "c": 9.473}, "sites": [["Ti", "2a", 0, 0, 0], ["Ti", "2b", 0.5, 0, 0.2858], ["Ge", "2a", 0, 0, 0.7285], ["Si", "2b", 0.5, 0, 0.5533]], "relaxed_in": "r²SCAN", "starting_structure": "a calculated one from the Alexandria database"}, "ground_state": {"method": "r²SCAN", "program": "dft", "energy_above_hull_meV_per_atom": 34, "magnetic_order": "none"}, "notes_on_the_results": {"notes": ["Relaxing moves the nearest atoms: 2 Ge by 0.19 Å inwards; 7 Ti by 0.04 Å outwards on average.", "A learned potential (PET-OMat) gave DFT its first guess, and found no other low minimum by pushing the atoms around this vacancy.", "It came out with a moment of 1.2 μB, which isn't settled, since r²SCAN gives false moments to some non-magnetic metals."]}, "run_times": {"this_property": ["The learned potential PET-OMat, relaxations of a supercell with a vacancy (47 atoms, 1 defect position): 24 s on 16 vCPUs (AMD EPYC).", "r²SCAN relaxation in a fixed cell, 3 runs (3×3×3 k-mesh, 4 steps): from 31 s (47 atoms) to 96 s (47 atoms, spin-polarised) on 16 vCPUs (AMD EPYC), summing to 2.6 min.", "r²SCAN single point, 5 runs (47 atoms, spin-polarised): from 51 s (3×3×3 k-mesh) to 3.4 min (192 k-points) on 16 vCPUs (AMD EPYC), summing to 8.0 min.", "r²SCAN single point, 2 runs (4 atoms): 7 s (324 k-points) and 17 s (2,304 k-points) on 4 vCPUs (AMD EPYC).", "Together these used 3.0 vCPU-hours.", "Its runs, timed or not, include those on the perfect crystal, but not any shared ones behind its element's energy."]}}